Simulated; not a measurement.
{"series": "Reduction of Ru(IV) with 3 × fluoride, at a net charge of q, to Ru(III), with a proton for each electron", "what_changes": "the net charge q, by protons", "about": "These values are gathered from the members' own records, and the series may have further members that aren't given here. A pair of members is compared in the methods that have both. The methods disagree on it if two put it in opposite orders, each by more than any stated margin, and it's otherwise too close to tell if one is within that margin. Signs are counted likewise. A percentage is null where the mean size is within the margin. Agreement between methods doesn't show that they're right.", "quantities": [{"quantity": "standard potential against the hydrogen electrode, in V, with 12 outer waters", "methods_and_checks": ["Single points in def2-TZVPD and SMD water, with any CCSD(T) in a local approximation (DLPNO) and near its basis limit, on B3LYP-D4's structures and vibrations of the lowest forms that a learned potential proposed, at 25 °C. Any CCSD(T) has ωB97M-V's outer waters. All methods share their arrangements, which scatter by about 6 kJ/mol a solute, so small differences between members may be chance. Against 76 potentials that were measured, or follow from measured constants, ωB97M-V's values with 12 outer waters were 0.20 V off on average (34% of their mean size), with a mean error of +0.12. The other methods' average misses were: PBE0-D3(BJ) 0.19, r²SCAN-D4 0.31, CCSD(T) 0.08 (on 12). Between like-charged cases that differ only in the ion or the ligand, the 104 changes were off by 35% of their measured mean size, and 96% of the 83 of 0.2 V or more had the right sign. Within one oxidation state, the 46 changes were off by 14% of their measured mean size, and 100% of the 35 of 0.2 V or more had the right sign. The check of ωB97M-V, whose marks were 0.3 V, 50% and 85%, was passed."], "members": [{"member": "q = 0", "note": "[RuF₃(OH)(H₂O)₂] + H⁺ + e⁻ ⇌ [RuF₃(H₂O)₃].", "ωB97M-V": 1.26, "PBE0-D3(BJ)": 0.86, "r²SCAN-D4": 0.43}, {"member": "q = −1", "note": "[RuF₃(OH)₂(H₂O)]⁻ + H⁺ + e⁻ ⇌ [RuF₃(OH)(H₂O)₂]⁻.", "ωB97M-V": 0.98, "PBE0-D3(BJ)": 0.69, "r²SCAN-D4": 0.22}], "agreement": {"margin": 0.05, "all methods": {"on_each_member's_sign": {"agree": 2, "disagree": 0}, "on_each_pair's_order": {"agree": 1, "disagree": 0}}, "PBE0-D3(BJ) against ωB97M-V": {"on_each_member's_sign": {"agree": 2, "disagree": 0}, "on_each_pair's_order": {"agree": 1, "disagree": 0}, "mean_difference": -0.345, "mean_absolute_difference_as_percent_of_the_mean_size": 30.8, "mean_absolute_difference_in_changes_between_members_as_percent_of_their_mean_size": 39.3}, "r²SCAN-D4 against ωB97M-V": {"on_each_member's_sign": {"agree": 2, "disagree": 0}, "on_each_pair's_order": {"agree": 1, "disagree": 0}, "mean_difference": -0.795, "mean_absolute_difference_as_percent_of_the_mean_size": 71.0, "mean_absolute_difference_in_changes_between_members_as_percent_of_their_mean_size": 25.0}}}, {"quantity": "standard potential against the hydrogen electrode, in V, with no outer waters", "methods_and_checks": ["Single points in def2-TZVPD and SMD water, with any CCSD(T) in a local approximation (DLPNO) and near its basis limit, on B3LYP-D4's structures and vibrations of the lowest forms that a learned potential proposed, at 25 °C. Each species' form was chosen by ωB97M-V, allowing for outer waters, and so needn't be its lowest without them, or in another method. Against 76 potentials that were measured, or follow from measured constants, ωB97M-V's values with no outer waters were 0.47 V off on average (83% of their mean size), with a mean error of +0.43. The other methods' average misses were: PBE0-D3(BJ) 0.36, r²SCAN-D4 0.27, LC-ωPBE-D3(BJ) 0.44, CCSD(T) 0.29 (on 12). Between like-charged cases that differ only in the ion or the ligand, the 104 changes were off by 29% of their measured mean size, and 99% of the 83 of 0.2 V or more had the right sign. Within one oxidation state, the 46 changes were off by 18% of their measured mean size, and 100% of the 35 of 0.2 V or more had the right sign. The check of ωB97M-V, whose marks were 0.3 V, 50% and 85%, was missed."], "members": [{"member": "q = 0", "note": "[RuF₃(OH)(H₂O)₂] + H⁺ + e⁻ ⇌ [RuF₃(H₂O)₃].", "ωB97M-V": 0.95, "PBE0-D3(BJ)": 0.61, "r²SCAN-D4": 0.13, "LC-ωPBE-D3(BJ)": 0.83}, {"member": "q = −1", "note": "[RuF₃(OH)₂(H₂O)]⁻ + H⁺ + e⁻ ⇌ [RuF₃(OH)(H₂O)₂]⁻.", "ωB97M-V": 0.68, "PBE0-D3(BJ)": 0.33, "r²SCAN-D4": -0.13, "LC-ωPBE-D3(BJ)": 0.55}], "agreement": {"margin": 0.05, "all methods": {"on_each_member's_sign": {"agree": 1, "disagree": 1}, "on_each_pair's_order": {"agree": 1, "disagree": 0}}, "PBE0-D3(BJ) against ωB97M-V": {"on_each_member's_sign": {"agree": 2, "disagree": 0}, "on_each_pair's_order": {"agree": 1, "disagree": 0}, "mean_difference": -0.345, "mean_absolute_difference_as_percent_of_the_mean_size": 42.3, "mean_absolute_difference_in_changes_between_members_as_percent_of_their_mean_size": 3.7}, "r²SCAN-D4 against ωB97M-V": {"on_each_member's_sign": {"agree": 1, "disagree": 1}, "on_each_pair's_order": {"agree": 1, "disagree": 0}, "mean_difference": -0.815, "mean_absolute_difference_as_percent_of_the_mean_size": 100.0, "mean_absolute_difference_in_changes_between_members_as_percent_of_their_mean_size": 3.7}, "LC-ωPBE-D3(BJ) against ωB97M-V": {"on_each_member's_sign": {"agree": 2, "disagree": 0}, "on_each_pair's_order": {"agree": 1, "disagree": 0}, "mean_difference": -0.125, "mean_absolute_difference_as_percent_of_the_mean_size": 15.3, "mean_absolute_difference_in_changes_between_members_as_percent_of_their_mean_size": 3.7}}}]}